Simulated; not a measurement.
{"property": "hyperfine couplings of a paramagnetic defect, as ESR and ENDOR would see them", "host": "cubic BN", "formula": "BN", "defect": "Mn on a site of B", "symbol": "Mn_B", "charge": 1, "spin_S": "1/2", "method": "Every coupling is calculated by DFT, and not measured, in the plane-wave PAW program VASP 6.6.1 (a patched build), with the tensors as in Szász, Hornos, Marsman and Gali (Phys. Rev. B 88, 075202). Each is under its method's name: the screened hybrid HSE06; DD-PBE0, an unscreened hybrid with a share of 1/ε∞ = 0.224 of exact exchange (with ε∞ from r²SCAN in our DFT code); the meta-GGA r²SCAN; or the GGA PBEsol. With less exact exchange a trapped carrier tends to spread further. The cell has 216 sites, on r²SCAN's lattice from our DFT code, with the Γ point alone, a cutoff of 400 eV and the PAW files B, Mn_pv and N. The starting structure and the spin came from an earlier search over sites, shapes and spins, in r²SCAN and HSE06 in our DFT code. HSE06 relaxed it at that spin, aiming at forces under 0.05 eV/Å. Each method was then made self-consistent at that one structure and spin, from HSE06's orbitals. The contact term includes VASP's perturbative term for the core's polarisation at B, Mn and N, which VASP finds with a GGA's potential in every method. The calculation is scalar-relativistic, with no spin–orbit coupling, and so has no g shift and no orbital term. It has no vibrations either. Nuclear spins, moments and abundances are from EasySpin's table, after Stone (IAEA INDC(NDS)-0658 and 0650).", "lab_check": "For transition-metal guests' own nuclei, the method missed its check against 28 measured couplings: HSE06's median error in a coupling's size was 39%, with 8 within 30%. DD-PBE0's was 39%, r²SCAN's 51% and PBEsol's 48%. Even the 16 d³ and d⁵ ions of V to Fe, which have little orbital moment, were all too small in size in HSE06, by 30 to 57%. The 5 d⁷ and d⁸ ions of Co, Ni and Cu, whose orbital term is left out, were all too large, by 15 to 216%. For nuclei other than transition-metal guests' own, the method passed its check against 73 measured couplings of 45 centres: HSE06's median error in a coupling's size was 7%, with 65 within 30%. DD-PBE0's was 7%, r²SCAN's 10% and PBEsol's 19%. HSE06's median error in 16 measured quadrupole couplings' sizes was 8%, and 58 of 71 centres had the point group of their source's model. Signs weren't checked, and many of the measured values were read from abstracts or from others' tables. Another 8 measured centres have no finished calculation.", "known_error": "In tests in HSE06 on a few centres, the largest coupling of the atom with the most spin changed by up to 7% in a cell twice as large (5 centres, in SiC, AlN, Si₃N₄ and HfO₂), by up to 3% with a higher cutoff and finer grids (9 centres), and by under 1% when relaxed further (10). In the first two of those tests, weaker couplings changed by up to 11% and 6%. All of those were at the Γ point. For five more centres in smaller cells of InGaZnO₄, In₂O₃ and ZnO, three of them at a mean-value point, the higher cutoff and finer grids changed none by over 4%. In narrower gaps the spin reaches further, and the errors are larger: for Se⁺ in Si, in PBEsol, 512 sites on a mesh changed the nearest Si's coupling by about 20%, and a weaker one by over a factor of two. Each PAW file was tested on a few small radicals or free ions, against all-electron X2C in PySCF in the same functional, with the coupling's operator by our own code. Each isotope below has VASP's error in a for the worst test with s-like spin, and for the worst with pure p or d spin, whose a comes from polarisation alone, where there was such a test. Those errors are percentages of the all-electron HSE06 value, and a positive one lies on the side away from zero. With p or d spin, much of r²SCAN's and PBEsol's difference from HSE06 in a is this error in the core's treatment, so b and the atoms' spins compare the functionals more fairly. The field gradients weren't tested in that way. Quadrupole couplings of B, Zn, Ga, Ge and In may be somewhat off. Searching 47 defects again, with three times the random moves, found a state that was over 0.1 eV lower at 5 of their 154 stable charges (3%), all in oxides.", "definitions": "Couplings are for H = S·A·I, with the state's whole spin S, and include the sign of the isotope's magnetic moment. The isotropic part a is the contact term. The axial part b is half of the dipolar principal value of largest size, so an axial tensor has a + 2b along its axis and a − b across it. At g = 2, 28.0 MHz splits a line by 1 mT. Vzz is the electric field gradient's principal value of largest size, and η is |Vxx − Vyy|/|Vzz|. In the methods other than HSE06, b and Vzz are from the principal values whose axes lie nearest to HSE06's. An atom's spin is the net spin, in electrons, of all the space that is nearer to it than to any other atom, so a vacancy's is shared among its neighbours. The parts by angular momentum are those within its PAW sphere, which misses much of a diffuse orbital and can take in some of a neighbour's. Places are in Å from the defect's middle. They and the axes are in the Cartesian frame of the primitive cell below. A small v is a vacancy.", "notes": ["Another state, with S = 3/2, was relaxed too, and in HSE06 lies 0.17 eV above this one.", "In PBEsol a level is partly filled, or a filled one lies above an empty one, so there the state isn't a gapped ground state at this spin.", "Spin lies in the d shell of Mn. Except in high-spin d⁵ and octahedral d³, the missing orbital term can change its couplings by up to a factor of three, or even their sign."], "structure_in_HSE06": {"in_words": "One Mn lies on a 4-fold site of B, with 4 N at 1.75 Å.", "atoms_as_element_x_y_z_spin": ["Mn 0.00 0.00 0.00 1.04", "N -1.00 1.00 -1.02 -0.02", "N 1.00 1.00 1.02 -0.02", "N 1.00 -1.00 -1.02 -0.02", "N -1.00 -1.00 1.02 -0.02"]}, "spin_on_all_atoms_by_element": {"HSE06": {"B": 0.07, "Mn": 1.04, "N": -0.11}, "DD-PBE0": {"B": 0.07, "Mn": 1.03, "N": -0.1}, "r²SCAN": {"B": 0.08, "Mn": 0.98, "N": -0.05}, "PBEsol": {"B": 0.08, "Mn": 0.93, "N": -0.01}}, "isotopes": {"⁵⁵Mn": {"I": "5/2", "γ/2π_MHz/T": 10.529, "Q_barn": 0.33, "natural_abundance_percent": 100.0, "tests_on_radicals": {"with pure d spin": {"all_electron_a_in_HSE06_MHz": -291, "VASP's_error_percent": {"HSE06": -9, "r²SCAN": 13, "PBEsol": 0}}}}, "¹¹B": {"I": "3/2", "γ/2π_MHz/T": 13.663, "Q_barn": 0.04059, "natural_abundance_percent": 80.1, "tests_on_radicals": {"with s-like spin": {"all_electron_a_in_HSE06_MHz": 375, "VASP's_error_percent": {"HSE06": 1, "r²SCAN": 2, "PBEsol": 4}}, "with pure p spin": {"all_electron_a_in_HSE06_MHz": -22.0, "VASP's_error_percent": {"HSE06": 99, "r²SCAN": -81, "PBEsol": 5}}, "VASP's_error_in_b_in_HSE06_percent": 2}}, "¹⁴N": {"I": "1", "γ/2π_MHz/T": 3.078, "Q_barn": 0.02044, "natural_abundance_percent": 99.632, "tests_on_radicals": {"with s-like spin": {"all_electron_a_in_HSE06_MHz": 127, "VASP's_error_percent": {"HSE06": 2, "r²SCAN": 13, "PBEsol": 5}}, "with pure p spin": {"all_electron_a_in_HSE06_MHz": 26.2, "VASP's_error_percent": {"HSE06": 6, "r²SCAN": 67, "PBEsol": 22}}, "VASP's_error_in_b_in_HSE06_percent": 3}}}, "about_the_shells": "No symmetry was imposed on the runs. The approximate point group has those of the crystal's operations that keep the nearby atoms within 0.07 Å (0.2 Å in a flexible network, if its bonds match), and the main spins and their couplings within 15%, in HSE06 or on a mesh if one was run. Spins and tensors are averaged over it, since the supercell and its k-point often have less symmetry than the defect. Where they split like nuclei by more than that, the group found is too low. A shell is the nuclei of one element that lie about as far from the defect's middle and whose principal values match within about 5% of the largest, by symmetry or by chance. Its values are their mean, and its place, neighbours and axis are those of one of them. Only the defect's own atoms, those with the most spin and the most strongly coupled are given, and none that lies nearly as close to the defect's image in the next cell. The values are for one frozen structure, whose spin can be gathered on fewer atoms than ESR finds. A real centre that hops or tunnels between like distortions shows their average, and one on another of the host's sites may differ.", "approximate_point_group": "D2d", "shells": [{"nucleus": "⁵⁵Mn", "count": 1, "role": "the defect's own and the one with the most spin in HSE06", "place_Å": "0.00 0.00 0.00", "neighbours": "4 N at 1.75 Å", "spin_on_each_atom": {"HSE06": 1.042, "DD-PBE0": 1.031, "r²SCAN": 0.979, "PBEsol": 0.934}, "spin_in_its_sphere_in_HSE06": {"s": 0.01, "p": -0.007, "d": 1.041}, "isotropic_a_MHz": {"HSE06": -53.8, "DD-PBE0": -56.8, "r²SCAN": -32.9, "PBEsol": -76.3}, "core's_part_of_a_in_HSE06_MHz": -252, "axial_b_MHz": {"HSE06": 148, "DD-PBE0": 147, "r²SCAN": 133}, "principal_values_in_HSE06_MHz": [241, -201, -201], "axis_of_b_in_HSE06": "0.00 0.00 1.00", "quadrupole_coupling_eQVzz/h_MHz": {"HSE06": 98.2, "DD-PBE0": 97.7, "r²SCAN": 92.4, "PBEsol": 45.4}, "η_in_HSE06": 0.0}, {"nucleus": "¹¹B", "count": 4, "place_Å": "-1.84 -1.84 0.00", "from_the_nearest_atom_with_the_most_spin_Å": 2.61, "neighbours": "4 N at 1.54 to 1.57 Å", "spin_on_each_atom": {"HSE06": 0.011, "DD-PBE0": 0.011, "r²SCAN": 0.012, "PBEsol": 0.01}, "spin_in_its_sphere_in_HSE06": {"s": 0.003, "p": 0.008}, "isotropic_a_MHz": {"HSE06": 13.3, "DD-PBE0": 13.4, "r²SCAN": 15.4, "PBEsol": 11.2}, "core's_part_of_a_in_HSE06_MHz": -1.02, "axial_b_MHz": {"HSE06": 2.04, "DD-PBE0": 2.06, "r²SCAN": 2.15, "PBEsol": 1.94}, "principal_values_in_HSE06_MHz": [17.4, 11.5, 11.0], "axis_of_b_in_HSE06": "0.68 0.68 0.25", "quadrupole_coupling_eQVzz/h_MHz": {"HSE06": 0.53, "DD-PBE0": 0.53, "r²SCAN": 0.53, "PBEsol": 0.47}, "η_in_HSE06": 0.69}, {"nucleus": "¹⁴N", "count": 4, "place_Å": "1.00 1.00 1.02", "from_the_nearest_atom_with_the_most_spin_Å": 1.75, "neighbours": "3 B at 1.55 to 1.57 Å and 1 Mn at 1.75 Å", "spin_on_each_atom": {"HSE06": -0.02, "DD-PBE0": -0.018, "r²SCAN": -0.008, "PBEsol": 0.0}, "spin_in_its_sphere_in_HSE06": {"s": -0.002, "p": -0.022}, "isotropic_a_MHz": {"HSE06": -4.67, "DD-PBE0": -4.44, "r²SCAN": -3.33, "PBEsol": -2.98}, "core's_part_of_a_in_HSE06_MHz": 1.65, "axial_b_MHz": {"HSE06": -1.73, "DD-PBE0": -1.64, "r²SCAN": -1.28, "PBEsol": -1.08}, "principal_values_in_HSE06_MHz": [-8.12, -4.42, -1.47], "quadrupole_coupling_eQVzz/h_MHz": {"HSE06": -0.21, "DD-PBE0": -0.21, "r²SCAN": -0.2, "PBEsol": -0.13}, "η_in_HSE06": 0.97}, {"nucleus": "¹¹B", "count": 8, "place_Å": "0.00 -1.85 -1.85", "from_the_nearest_atom_with_the_most_spin_Å": 2.62, "neighbours": "4 N at 1.54 to 1.57 Å", "spin_on_each_atom": {"HSE06": 0.003, "DD-PBE0": 0.003, "r²SCAN": 0.003, "PBEsol": 0.004}, "spin_in_its_sphere_in_HSE06": {"s": 0.001, "p": 0.002}, "isotropic_a_MHz": {"HSE06": 3.52, "DD-PBE0": 3.48, "r²SCAN": 3.64, "PBEsol": 4.96}, "core's_part_of_a_in_HSE06_MHz": -0.29, "axial_b_MHz": {"HSE06": 1.54, "DD-PBE0": 1.53, "r²SCAN": 1.5, "PBEsol": 1.56}, "principal_values_in_HSE06_MHz": [6.59, 2.15, 1.81], "axis_of_b_in_HSE06": "0.04 0.75 0.66", "quadrupole_coupling_eQVzz/h_MHz": {"HSE06": -0.38, "DD-PBE0": -0.38, "r²SCAN": -0.38, "PBEsol": -0.35}, "η_in_HSE06": 0.87}, {"nucleus": "¹¹B", "count": 2, "place_Å": "0.00 0.00 -3.62", "from_the_nearest_atom_with_the_most_spin_Å": 3.62, "neighbours": "4 N at 1.56 to 1.57 Å", "spin_on_each_atom": {"HSE06": 0.0, "DD-PBE0": 0.0, "r²SCAN": 0.0, "PBEsol": 0.0}, "isotropic_a_MHz": {"HSE06": 0.35, "DD-PBE0": 0.35, "r²SCAN": 0.39, "PBEsol": 0.3}, "core's_part_of_a_in_HSE06_MHz": 0.0, "axial_b_MHz": {"HSE06": 0.63, "DD-PBE0": 0.63, "r²SCAN": 0.62, "PBEsol": 0.59}, "principal_values_in_HSE06_MHz": [1.61, -0.29, -0.26], "axis_of_b_in_HSE06": "0.00 0.00 1.00", "quadrupole_coupling_eQVzz/h_MHz": {"HSE06": -0.13, "DD-PBE0": -0.12, "r²SCAN": -0.12, "PBEsol": -0.11}}, {"nucleus": "¹¹B", "count": 4, "place_Å": "3.62 0.00 0.00", "from_the_nearest_atom_with_the_most_spin_Å": 3.62, "neighbours": "4 N at 1.56 to 1.57 Å", "spin_on_each_atom": {"HSE06": 0.0, "DD-PBE0": 0.0, "r²SCAN": 0.0, "PBEsol": 0.0}, "isotropic_a_MHz": {"HSE06": 0.14, "DD-PBE0": 0.14, "r²SCAN": 0.16, "PBEsol": 0.15}, "core's_part_of_a_in_HSE06_MHz": -0.01, "axial_b_MHz": {"HSE06": 0.58, "DD-PBE0": 0.58, "r²SCAN": 0.57, "PBEsol": 0.57}, "principal_values_in_HSE06_MHz": [1.31, -0.46, -0.42], "axis_of_b_in_HSE06": "1.00 0.00 0.00", "quadrupole_coupling_eQVzz/h_MHz": {"HSE06": -0.12, "DD-PBE0": -0.12, "r²SCAN": -0.11, "PBEsol": -0.1}}, {"nucleus": "¹¹B", "count": 4, "place_Å": "-1.81 -1.81 3.63", "from_the_nearest_atom_with_the_most_spin_Å": 4.44, "neighbours": "4 N at 1.55 to 1.57 Å", "spin_on_each_atom": {"HSE06": 0.0, "DD-PBE0": 0.0, "r²SCAN": 0.0, "PBEsol": 0.0}, "isotropic_a_MHz": {"HSE06": 0.35, "DD-PBE0": 0.35, "r²SCAN": 0.42, "PBEsol": 0.28}, "core's_part_of_a_in_HSE06_MHz": -0.01, "axial_b_MHz": {"HSE06": 0.28, "DD-PBE0": 0.28, "r²SCAN": 0.28, "PBEsol": 0.28}, "principal_values_in_HSE06_MHz": [0.91, 0.12, 0.02], "axis_of_b_in_HSE06": "-0.37 -0.37 0.85", "quadrupole_coupling_eQVzz/h_MHz": {"HSE06": -0.16, "DD-PBE0": -0.16, "r²SCAN": -0.17, "PBEsol": -0.16}}, {"nucleus": "¹¹B", "count": 4, "place_Å": "-3.62 3.62 0.00", "from_the_nearest_atom_with_the_most_spin_Å": 5.12, "neighbours": "4 N at 1.56 Å", "spin_on_each_atom": {"HSE06": 0.0, "DD-PBE0": 0.0, "r²SCAN": 0.001, "PBEsol": 0.001}, "isotropic_a_MHz": {"HSE06": 0.42, "DD-PBE0": 0.44, "r²SCAN": 0.61, "PBEsol": 0.45}, "core's_part_of_a_in_HSE06_MHz": -0.03, "axial_b_MHz": {"HSE06": 0.17, "DD-PBE0": 0.17, "r²SCAN": 0.19, "PBEsol": 0.19}, "principal_values_in_HSE06_MHz": [0.77, 0.31, 0.19], "axis_of_b_in_HSE06": "0.70 -0.70 -0.10", "quadrupole_coupling_eQVzz/h_MHz": {"HSE06": -0.09, "DD-PBE0": -0.09, "r²SCAN": -0.09, "PBEsol": -0.08}}], "agreement_between_methods": {"about": "Each is against HSE06. The overlap is 1 − Σ|s − s′|/Σ(|s| + |s′|) over all atoms, and is 1 where their spins are the same. The counts and the mean are over the shells above that have a principal value of 5 MHz or more in HSE06, and the mean is of the changes' sizes, in the principal value whose axis lies nearest to that of HSE06's largest. DD-PBE0 has nearly HSE06's share of exact exchange in this host, so their agreement is little test.", "DD-PBE0": {"overlap_of_the_atoms'_spins": 0.99, "shells_with_the_same_sign_of_a": "4 of 4", "same_strongest_shell": true, "mean_change_in_the_largest_principal_value_percent": 2}, "r²SCAN": {"overlap_of_the_atoms'_spins": 0.94, "shells_with_the_same_sign_of_a": "4 of 4", "same_strongest_shell": true, "mean_change_in_the_largest_principal_value_percent": 11}, "PBEsol": {"overlap_of_the_atoms'_spins": 0.9, "shells_with_the_same_sign_of_a": "4 of 4", "same_strongest_shell": true, "mean_change_in_the_largest_principal_value_percent": 36}}, "host_crystal": {"space_group": "F-43m", "primitive_cell_Å": ["1.8049 -1.8049 0.0000", "-1.8049 0.0000 -1.8049", "1.8049 1.8049 0.0000"], "supercell_matrix": [[-3, 0, 3], [-3, 0, -3], [-3, -6, -3]], "nearest_image_Å": 10.8}, "run_times": ["a rough start in PBEsol or PBEsol+U, an HSE06 relaxation, and the couplings in HSE06 and then in the three other methods, in VASP (216 atoms): 8,082 s on 16 vCPUs (AMD EPYC).", "a rough start in PBEsol or PBEsol+U and an HSE06 relaxation of the other state, in VASP (216 atoms): 2,911 s on 16 vCPUs (AMD EPYC)."]}